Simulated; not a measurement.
{"material": "amorphous Si oxynitride with 78% N", "nominal_atomic_percent": {"N": 46.02, "O": 12.98, "Si": 41.0}, "how_its_cells_were_made": "The learned potential PET-MAD-S 1.6 cooled 6 melts of about 100 atoms (starting temperature 3500 to 4300 K) at 78 to 95 K/ps, with its pressure corrected to DFT's, to 45% of their starting temperature, and then to 300 K in a few ps. VASP, in r²SCAN+rVV10 without spin, then relaxed each glass's atoms and volume at 0 K. Springs kept the hot anions from pairing. So fast a quench leaves more disorder than a real glass has, and the composition may really crystallise or unmix.", "cell": "Number 1 of 6. One cell's values scatter about the glass's.", "atoms_in_the_cell": {"N": 46, "O": 13, "Si": 41}, "structure": {"method": "A learned potential's quench, last relaxed in r²SCAN+rVV10 by our DFT code.", "cubic_cell_side_angstrom": 10.463, "positions_angstrom": {"N": [[1.39, 6.28, 8.69], [4.52, 0.99, 8.84], [1.89, 0.62, 9.9], [7.92, 1.59, 5.51], [1.21, 0.84, 5.89], [6.37, 3.9, 5.37], [8.71, 5.39, 7.3], [3.36, 1.67, 2.2], [8.78, 8.9, 1.65], [3.73, 2.0, 5.13], [9.48, 10.41, 9.81], [9.91, 9.89, 4.19], [3.94, 5.78, 9.31], [5.85, 8.91, 2.4], [9.15, 7.69, 9.12], [0.61, 0.15, 1.67], [9.27, 4.73, 9.56], [3.23, 8.68, 8.97], [9.84, 2.6, 7.36], [0.73, 7.91, 2.49], [4.04, 4.49, 1.49], [2.94, 7.14, 6.72], [3.75, 10.01, 6.66], [5.23, 8.14, 5.32], [8.28, 5.77, 4.29], [3.14, 9.46, 1.25], [2.39, 2.1, 7.56], [7.99, 7.69, 6.41], [5.48, 2.36, 0.47], [9.86, 2.26, 0.11], [7.13, 9.13, 10.33], [7.56, 0.88, 1.3], [5.73, 8.58, 8.09], [5.8, 5.99, 7.16], [5.84, 3.76, 8.4], [3.54, 7.02, 2.56], [1.92, 8.62, 5.12], [7.48, 1.63, 8.77], [5.87, 1.94, 3.27], [2.92, 3.18, 10.17], [0.27, 8.33, 7.31], [6.82, 6.35, 9.57], [0.17, 6.28, 5.55], [7.61, 3.57, 3.19], [8.73, 10.25, 6.87], [1.58, 3.77, 5.69]], "O": [[5.79, 5.78, 3.2], [4.95, 7.74, 0.29], [4.56, 10.27, 4.1], [1.88, 5.84, 0.83], [1.55, 5.47, 3.39], [10.11, 3.88, 4.2], [7.28, 9.73, 4.38], [7.66, 3.36, 0.68], [2.13, 0.14, 3.66], [3.78, 4.55, 4.13], [9.61, 4.73, 1.77], [3.98, 4.18, 6.66], [0.89, 8.59, 10.13]], "Si": [[8.92, 6.31, 5.8], [5.56, 4.36, 6.77], [0.33, 0.8, 0.13], [0.81, 4.91, 4.7], [8.84, 8.93, 10.39], [3.04, 4.94, 0.11], [6.73, 2.35, 1.71], [0.97, 2.38, 6.6], [2.94, 6.92, 8.43], [5.77, 9.21, 4.09], [4.34, 8.3, 1.69], [1.28, 7.46, 6.2], [3.95, 2.82, 1.07], [8.4, 1.43, 7.25], [6.95, 2.53, 4.48], [9.46, 4.09, 8.02], [2.34, 9.4, 10.19], [9.22, 3.77, 0.51], [9.02, 4.54, 3.26], [9.08, 8.67, 7.35], [0.48, 7.62, 8.88], [4.3, 1.36, 3.65], [2.9, 1.81, 9.12], [8.37, 6.1, 8.94], [1.78, 6.7, 2.29], [2.29, 0.28, 2.08], [4.4, 9.76, 8.21], [3.26, 3.64, 5.35], [6.81, 4.94, 4.08], [1.07, 10.07, 4.75], [2.93, 1.0, 6.32], [8.4, 1.24, 10.24], [10.24, 9.22, 2.49], [7.18, 9.62, 1.53], [8.54, 10.41, 5.11], [4.22, 5.46, 2.85], [3.52, 8.5, 5.8], [6.13, 7.97, 9.7], [5.54, 5.43, 8.84], [5.81, 2.19, 9.22], [6.18, 7.6, 6.69]]}}, "density": {"method": "The volume that VASP's r²SCAN+rVV10 gave after the learned potential's quench.", "known_error": "It was 4% from the measured density (root mean square) in 45 oxide glasses and dense films.", "g_per_cm3": 2.9}, "thermal_conductivity": {"method": "Calculated by the harmonic theory of Allen and Feldman, in r²SCAN+rVV10 without spin, by our plane-wave PAW DFT code. That relaxed the cell's atoms again at its volume, to 0.003 eV/Å, and found its force constants by perturbation theory, at 500 eV and Γ. They were interpolated to 4×4×4 wavevectors, with the long-ranged forces of the Born charges. A mode's diffusivity sums its couplings to the others by the heat flux, and we gave that sum's delta function a Gaussian's standard deviation of 1.8 meV, which is four spacings of the lower half of the modes. The modes have Bose–Einstein statistics, and the structure is frozen at every temperature. Anharmonicity, the long free paths of sound waves, any electrons' heat and a film's interfaces are left out.", "known_error": "It usually reads low, and it failed its check on films. For about 55 bulk oxide glasses at room temperature, it gave a median 0.8 of the measured value, and 0.65 to 1.1 for eight in ten. About a quarter of those were measured as diffusivities, which we multiplied by our own heat capacities. For 19 oxide and nitride films the median was 0.8 too, but that range was 0.5 to 1.6, and it predicted the changes between one laboratory's films no better than assuming none. In–Zn and In–Ga–Zn oxides read 0.45 to 0.75, and no oxide of Hf or Zr could be checked. Other temperatures are nearly unchecked, and the cold values can be much lower still, as Si₃N₄'s was at 100 K.", "cautions": ["Some of these results are doubtful; see the notes after them."], "at_300_k_w_per_m_k": 1.34, "along_x_y_and_z_at_300_k_w_per_m_k": [1.42, 1.26, 1.35], "by_temperature_w_per_m_k": {"100 K": 0.482, "150 K": 0.787, "200 K": 1.03, "250 K": 1.21, "300 K": 1.34, "400 K": 1.53, "500 K": 1.64, "600 K": 1.71}, "notes_on_the_results": {"cautions": ["In this cell, halving or doubling the Gaussian changes the value at 100 K by 16%."]}}, "dielectric_response": {"method": "Perturbation theory in r²SCAN+rVV10 by our DFT code, on a shifted 2×2×2 mesh, with the ions' part from the harmonic modes at Γ. One soft mode can dominate that part in a cell.", "known_error": "These weren't themselves checked against measurements. In 356 oxide cells both constants were a median 2% above those of a method in VASP, whose static constant erred by about 25% against measured oxides. That one was 1.6 to 1.8 times too high for five of nine films with much La or Zr, and only 0.4 to 0.6 of the four highest measured constants, those of Nb₂O₅, SrTa₂O₆, LaLuO₃ and a bismuth borate.", "electronic_dielectric_constant": 3.7, "static_dielectric_constant": 7.54, "mean_born_charges_e": {"N": -2.35, "O": -2.0, "Si": 3.27}}, "run_times": ["r²SCAN+rVV10 relaxation, perturbation theory with a field and Allen–Feldman sums in our DFT code (100 atoms): 331 s on 16 vCPUs (AMD EPYC)."]}